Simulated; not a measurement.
{"formula": "Nb4W2Ge3C3", "space_group": "C2/c", "property": "orbital make-up of the electronic states", "method": {"name": "r²SCAN, with Löwdin's projections of the states", "program": "our DFT code", "known_error": "In our tests on 61 crystals, our DFT code and VASP agreed within 0.05 eV on a centre and 1 point on a share nine times in ten, but another choice of orbitals often changes a share by 10 to 60% of itself, and typically moves a centre by 0.1 eV, or by 0.3 for an early metal's d and 0.7 for a metal's p."}, "notes": ["Our DFT code projects the states on free atoms' orbitals, made orthogonal by Löwdin's method, and our own script averages over energy, so counts and shares are approximate.", "A shell's centre is the mean energy of the middle 80% of its filled states, over all its element's atoms, and its marks are the means around their 10% and 90% points. Its count includes its share of the bonds, so a formally empty shell has one too.", "Energies are from the Fermi level, and states are counted down to −17 eV. A shell may have gaps between its marks, so its centre is a mean and needn't be a level. Weight in a distant band can pull a mark far out, and the centre too.", "Densities of states are of both spins, and are converged to about 5%, except beside narrow peaks and in dips. Those at the Fermi level are averaged over about 0.1 eV, so beside a steep edge they take in its tail.", "The rest of the states lies in shells that aren't named, such as most elements' outer s, or in no orbital, as between the atoms. Most metals' empty p shells aren't projected on, so their neighbours' counts and shares take in part of that weight.", "These states are calculated without spin–orbit coupling, which would split W 5d."], "structure": {"cell": {"a": 9.68, "b": 5.597, "c": 12.773, "beta": 104.61}, "sites": [["Nb", "8f", 0.1152, 0.0813, 0.0972], ["Nb", "8f", 0.2168, 0.0851, 0.4027], ["W", "8f", 0.0579, 0.4148, 0.917], ["Ge", "4e", 0, 0.8912, 0.25], ["Ge", "8f", 0.1547, 0.429, 0.2507], ["C", "4c", 0.25, 0.25, 0], ["C", "8f", 0.0842, 0.2476, 0.4999]], "relaxed_in": "r²SCAN", "starting_structure": "a calculated one from the Open Quantum Materials Database"}, "values": {"filled_shells": {"Nb 4d": {"electrons_per_atom": 4.2, "centre_eV": -3.6, "lower_mark_eV": null, "upper_mark_eV": -0.7}, "W 5d": {"electrons_per_atom": 4.9, "centre_eV": -3.86, "lower_mark_eV": null, "upper_mark_eV": -0.8}, "Ge 4s": {"electrons_per_atom": 1.4, "centre_eV": -9.27, "lower_mark_eV": -11.1, "upper_mark_eV": -5.2}, "Ge 4p": {"electrons_per_atom": 2.8, "centre_eV": -3.62, "lower_mark_eV": -7.3, "upper_mark_eV": -1.1}, "C 2p": {"electrons_per_atom": 3.2, "centre_eV": -5.26, "lower_mark_eV": -6.8, "upper_mark_eV": -3.2}}, "states_at_the_fermi_level_per_eV_per_atom": 0.46, "mean_states_per_eV_per_atom_in_ranges_from_the_fermi_level": {"−1.5 to 0 eV": 0.43, "−0.3 to 0 eV": 0.41, "0 to 0.3 eV": 0.53, "0 to 1.5 eV": 0.46}, "shares_at_the_fermi_level_percent": {"Nb 4d": 49, "W 5d": 29, "Ge 4p": 12, "C 2p": 5, "Ge 4s": 2, "the rest": 3}, "states_at_the_fermi_level_per_eV_per_atom_of_its_element": {"Nb 4d": 0.67, "W 5d": 0.79, "Ge 4s": 0.03, "Ge 4p": 0.23, "C 2p": 0.098}}, "ground_state": {"method": "r²SCAN", "program": "our DFT code", "energy_above_hull_meV_per_atom": 60, "magnetic_order": "none"}, "notes_on_the_results": {"notes": ["Part of Nb 4d lies far down, among the s bands, which pull its lower mark down to −8.7 eV, so that isn't given as a value.", "Part of W 5d lies far down, among the s bands, which pull its lower mark down to −8.6 eV, so that isn't given as a value.", "Within 1.5 eV of the Fermi level the density of states, per eV and atom and averaged over about 0.1 eV, is highest (0.76) at the upper end of that range. Within 1.5 eV of the Fermi level it is lowest (0.34) at −0.50 eV."]}, "run_times": {"this_property": ["Our DFT code, r²SCAN single point with density of states (24 atoms, 192 k-points, 1,176-point k-mesh for the density of states): 3.5 min on 16 vCPUs (Intel Xeon)."]}}